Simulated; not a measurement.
{"formula": "ScGaMoO6", "space_group": "P4_2nm", "property": "electric field gradients and quadrupole couplings", "method": {"name": "r²SCAN", "program": "dft", "known_error": "In our tests on 74 crystals, 83 quadrupole couplings of various elements lay typically 10% from the measured ones, and within 25% four times in five, though small ones can be far off."}, "notes": ["The gradients are for atoms at rest. Vzz is the tensor's principal value of largest size. A coupling is the size of eQVzz/h, for the isotope's tabulated quadrupole moment Q (Stone, IAEA, INDC(NDS)-0833, 2021). A site's number counts its element's sites in the structure's order.", "The remaining notes are on the crystal's structure and ground state.", "The gap in r²SCAN is typically 20 to 30% too narrow, by our tests."], "caution": "Some of these results are doubtful; see the notes after them.", "structure": {"cell": {"a": 4.673, "c": 9.076}, "sites": [["Sc", "2a", 0, 0, 0], ["Ga", "2a", 0, 0, 0.3288], ["Mo", "2a", 0, 0, 0.6659], ["O", "4c", 0.1852, 0.1852, 0.4994], ["O", "4c", 0.1992, 0.1992, 0.8124], ["O", "4c", 0.2069, 0.2069, 0.1706]], "relaxed_in": "r²SCAN", "starting_structure": "a calculated one from the Alexandria database"}, "values": {"sites": {"Sc": {"Vzz_1e21_V_per_m2": 2.09, "asymmetry": 0.96, "isotope": "45Sc", "quadrupole_coupling_size_MHz": 11.1, "highest_NQR_line_MHz": 2.14}, "Ga": {"Vzz_1e21_V_per_m2": 2.44, "asymmetry": 0.58, "Vzz_axis": "at right angles to c (towards a neighbouring O)", "isotope": "69Ga", "quadrupole_coupling_size_MHz": 10.1, "highest_NQR_line_MHz": 5.32}, "Mo": {"Vzz_1e21_V_per_m2": -3.73, "asymmetry": 0.18, "isotope": "95Mo", "quadrupole_coupling_size_MHz": 1.98, "highest_NQR_line_MHz": 0.591}, "O1": {"Vzz_1e21_V_per_m2": 2.39, "asymmetry": 0.73, "isotope": "17O", "quadrupole_coupling_size_MHz": 1.48, "highest_NQR_line_MHz": 0.409}, "O2": {"Vzz_1e21_V_per_m2": -4.08, "asymmetry": 0.76, "isotope": "17O", "quadrupole_coupling_size_MHz": 2.52, "highest_NQR_line_MHz": 0.695}, "O3": {"Vzz_1e21_V_per_m2": 4.98, "asymmetry": 0.59, "isotope": "17O", "quadrupole_coupling_size_MHz": 3.08, "highest_NQR_line_MHz": 0.873}}}, "ground_state": {"method": "r²SCAN", "program": "dft", "energy_above_hull_meV_per_atom": 87, "magnetic_order": "none"}, "notes_on_the_results": {"notes": ["By Löwdin's projections, Ga's p orbital along the axis of Vzz holds 0.43 electrons, and the two across it 0.44 each on average. These counts move charge from anions to cations, so they compare only between sites with like neighbours, and to about 0.03 electron. In our tests an imbalance of under 0.2 electron followed the gradient poorly.", "Where the asymmetry is near 1, Vzz's sign and axis say little."]}, "run_times": {"this_property": ["r²SCAN single point with electric field gradients (18 atoms, 192 k-points): 20 s on 4 vCPUs (AMD EPYC).", "r²SCAN single point (18 atoms, 192 k-points): 27 s on 4 vCPUs (AMD EPYC).", "Together these used 3.1 vCPU-minutes."]}}